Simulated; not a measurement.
{"material": "amorphous Al₀.₆Ge₀.₄O₁.₇ on Si", "family": "amorphous insulators on silicon, germanium and other cubic channels", "design": {"channel": "Si", "host": "Al", "guest": "Ge", "share": 0.4, "nitrogen": 0}, "what": "one periodic stack of amorphous Al₀.₆Ge₀.₄O₁.₇ and Si(001), with two interfaces", "formula": "Al30Ge20O101Si88", "method": "A stack is periodic, with two abrupt interfaces on Si(001), and has no native oxide, interlayer, hydrogen or fixed charge. The insulator has just enough extra anions to take the electrons of the faces' cut bonds. The insulator was melted and quenched between the faces by the learned potential PET-MAD, with every mass set to 25 u, under restraints that keep the channel whole, its back bonds free of anions, the anions apart and the film unpolarised. Then r²SCAN relaxed it for up to about eight steps at one k-point, with the channel's inner planes held, and lined up the two sides by the potentials at their atoms. The insulator's edges are medians over 6 cells of the glass alone, which PET-MAD quenched and r²SCAN relaxed. They are from PBE0 with 1/ε∞ of exact exchange, in one snapshot of PET-MAD's zero-point and 300 K vibrations. The channel's edges are HSE06's at r²SCAN's lattice, with the valence edge raised as spin–orbit coupling raises r²SCAN's. The code is our DFT code, but for the channel's lattice and spin–orbit shift and the glass's ε∞, which are VASP's.", "check_against_measurements": {"summary": "This method failed its check, against internal photoemission from one group on 12 channels and photoemission from seven groups on silicon. Between channels, a change in the insulator's conduction edge over the channel's valence edge was 0.68 eV off (root mean square), where 0.5 was allowed and predicting no change gives 0.70. A change of insulator was 0.69 eV off for electrons, against 0.64, and 0.87 for holes, against 0.92. Without silica, both were about twice as far off as predicting no change. Against internal photoemission, the conduction edges of insulators other than silica lay 0.5 eV too low on silicon, on average, and 0.5 eV too high on germanium. Barriers for holes were 0.7 eV too high on average, and Al₂O₃'s and HfO₂'s on silicon 0.9 to 2.3 eV too high. Nine of the alloy channels weren't compared, SiGe among them. The channel's gap, which the barrier for electrons subtracts, is unchecked, as are the density, the permittivity and the bonds.", "properties": {}}, "caveats": ["The potential feels no long-range field, and it sets where the ions near the interface end up, and so the interface's dipole. Melting eight pairs again in r²SCAN moved their mean barriers by up to 0.7 eV, and the standard errors leave that out.", "A stack has a gap if r²SCAN gives it over 0.3 eV at its one k-point. The others are averaged in, and the mean is unsound if they are the majority.", "By our own rule, a cell is partly crystallised if its cations' strongest Bragg peak is over half a perfect crystal's. Glassy ones have 0.15 to 0.4 of it, and some lie between.", "The hybrid's gaps of these glasses can miss those of real films by about 2 eV either way. Silica's is 9.9 eV against a measured 8.9 (Afanas'ev and Stesmans, 2000)."], "why_null": "On silicon, melts by this potential put the conduction edges of Al₂O₃, AlN and ZrO₂ 0.9 to 1.7 eV below those from internal photoemission, so such melts' barriers are left null where the cations are mostly Al or mostly Zr.", "against_photoemission": "This very pair wasn't compared. In the check's Al₂O₃ on Si, the insulator's conduction edge over the channel's valence edge is 1.37 eV below the median of 4 series of measurements (whose values span 0.6 eV), and the barrier for holes is 1.87 eV above the median of 6 series of measurements (whose values span 1.0 eV). This design may miss by another amount.", "this_stack": {"electron_barrier_ev": null, "hole_barrier_ev": null, "r2scan_gap_at_one_k_point_ev": 0.065}, "mean_of_all_stacks": {"electron_barrier_ev": null, "hole_barrier_ev": null, "percent_with_a_gap": 0.0}, "partly_crystallised": false, "strongest_bragg_peak_of_the_cations": 0.207, "mean_atom_of_the_channel_faces": {"bonds_to_insulator_anions": 2.062, "bonds_to_insulator_cations": 0.0, "bonds_along_the_face": 0.0, "share_with_under_four_bonds": 0.0}, "largest_force_left_ev_angstrom": 0.117, "quench_ps": 13.8, "structure_from_learned_potential": {"lattice_angstrom": [[10.88, 0.0, 0.0], [0.0, 10.88, 0.0], [0.0, 0.0, 33.021]], "sites_fractional": [["Si", 0.0262, 0.029, 0.4143], ["Si", 0.2304, 0.241, 0.4109], ["Si", 0.0309, 0.5387, 0.4143], ["Si", 0.2581, 0.7287, 0.4234], ["Si", 0.5132, 0.0414, 0.4068], ["Si", 0.74, 0.2279, 0.4126], ["Si", 0.527, 0.515, 0.4098], ["Si", 0.7244, 0.7359, 0.4096], ["Si", 0.1213, 0.3842, 0.3715], ["Si", 0.3734, 0.1433, 0.3663], ["Si", 0.142, 0.8776, 0.378], ["Si", 0.3786, 0.6255, 0.3725], ["Si", 0.6366, 0.3734, 0.3703], ["Si", 0.8807, 0.1235, 0.3704], ["Si", 0.6179, 0.8817, 0.3701], ["Si", 0.8829, 0.6372, 0.3721], ["Si", 0.9999, 0.2547, 0.3298], ["Si", 0.2531, 0.0006, 0.3306], ["Si", 0.01, 0.7608, 0.3318], ["Si", 0.2524, 0.502, 0.3304], ["Si", 0.5063, 0.2599, 0.3277], ["Si", 0.7522, 0.9998, 0.3297], ["Si", 0.4976, 0.7517, 0.3296], ["Si", 0.7592, 0.505, 0.3305], ["Si", 0.125, 0.125, 0.2883], ["Si", 0.375, 0.375, 0.2883], ["Si", 0.125, 0.625, 0.2883], ["Si", 0.375, 0.875, 0.2883], ["Si", 0.625, 0.125, 0.2883], ["Si", 0.875, 0.375, 0.2883], ["Si", 0.625, 0.625, 0.2883], ["Si", 0.875, 0.875, 0.2883], ["Si", 0.0, 0.0, 0.2471], ["Si", 0.25, 0.25, 0.2471], ["Si", 0.0, 0.5, 0.2471], ["Si", 0.25, 0.75, 0.2471], ["Si", 0.5, 0.0, 0.2471], ["Si", 0.75, 0.25, 0.2471], ["Si", 0.5, 0.5, 0.2471], ["Si", 0.75, 0.75, 0.2471], ["Si", 0.125, 0.375, 0.2059], ["Si", 0.375, 0.125, 0.2059], ["Si", 0.125, 0.875, 0.2059], ["Si", 0.375, 0.625, 0.2059], ["Si", 0.625, 0.375, 0.2059], ["Si", 0.875, 0.125, 0.2059], ["Si", 0.625, 0.875, 0.2059], ["Si", 0.875, 0.625, 0.2059], ["Si", 0.0, 0.25, 0.1647], ["Si", 0.25, 0.0, 0.1647], ["Si", 0.0, 0.75, 0.1647], ["Si", 0.25, 0.5, 0.1647], ["Si", 0.5, 0.25, 0.1647], ["Si", 0.75, 0.0, 0.1647], ["Si", 0.5, 0.75, 0.1647], ["Si", 0.75, 0.5, 0.1647], ["Si", 0.125, 0.125, 0.1236], ["Si", 0.375, 0.375, 0.1236], ["Si", 0.125, 0.625, 0.1236], ["Si", 0.375, 0.875, 0.1236], ["Si", 0.625, 0.125, 0.1236], ["Si", 0.875, 0.375, 0.1236], ["Si", 0.625, 0.625, 0.1236], ["Si", 0.875, 0.875, 0.1236], ["Si", 0.0012, 0.9973, 0.0811], ["Si", 0.2467, 0.2534, 0.0793], ["Si", 0.9956, 0.5039, 0.0804], ["Si", 0.2552, 0.7433, 0.0838], ["Si", 0.4987, 0.0034, 0.0812], ["Si", 0.7546, 0.2442, 0.0847], ["Si", 0.5049, 0.4977, 0.0827], ["Si", 0.7503, 0.7512, 0.0791], ["Si", 0.1061, 0.3685, 0.0374], ["Si", 0.3829, 0.1368, 0.038], ["Si", 0.1409, 0.8738, 0.0438], ["Si", 0.3814, 0.6214, 0.0407], ["Si", 0.6429, 0.3778, 0.0454], ["Si", 0.8628, 0.1155, 0.041], ["Si", 0.6218, 0.8782, 0.0382], ["Si", 0.8812, 0.6351, 0.035], ["Si", 0.9661, 0.2468, 0.9974], ["Si", 0.2858, 0.976, 0.0011], ["Si", 0.0309, 0.759, 0.9958], ["Si", 0.179, 0.5041, 0.9868], ["Si", 0.5279, 0.2628, 0.9998], ["Si", 0.71, 0.0329, 0.9957], ["Si", 0.4823, 0.7607, 0.9991], ["Si", 0.7802, 0.4714, 0.998], ["O", 0.5179, 0.9438, 0.9025], ["O", 0.5328, 0.9128, 0.5006], ["O", 0.138, 0.2772, 0.8647], ["O", 0.1221, 0.4011, 0.5895], ["O", 0.9203, 0.797, 0.7648], ["O", 0.783, 0.6102, 0.7224], ["O", 0.2812, 0.5493, 0.7463], ["O", 0.4921, 0.3647, 0.9662], ["O", 0.7156, 0.72, 0.8072], ["O", 0.7495, 0.4808, 0.5066], ["Al", 0.1683, 0.5554, 0.7085], ["Al", 0.0663, 0.0123, 0.9452], ["O", 0.8487, 0.2011, 0.8728], ["O", 0.6781, 0.762, 0.8953], ["Ge", 0.4144, 0.6139, 0.7679], ["O", 0.6426, 0.8539, 0.7412], ["O", 0.359, 0.2505, 0.5818], ["O", 0.8813, 0.6969, 0.5644], ["Al", 0.6502, 0.4675, 0.6281], ["Al", 0.7624, 0.6727, 0.5946], ["Al", 0.9986, 0.3689, 0.626], ["O", 0.003, 0.1554, 0.9612], ["O", 0.026, 0.6461, 0.7038], ["O", 0.8934, 0.1064, 0.5259], ["O", 0.6592, 0.8102, 0.5951], ["O", 0.1066, 0.636, 0.9792], ["O", 0.2486, 0.1012, 0.7004], ["O", 0.4891, 0.4365, 0.5286], ["Al", 0.2778, 0.9321, 0.7099], ["O", 0.9603, 0.3145, 0.805], ["O", 0.4831, 0.6595, 0.6422], ["Al", 0.6669, 0.8231, 0.4939], ["Al", 0.4324, 0.7769, 0.5075], ["O", 0.227, 0.0531, 0.6091], ["O", 0.229, 0.5873, 0.66], ["Al", 0.6748, 0.9229, 0.9101], ["O", 0.1425, 0.6317, 0.4284], ["O", 0.2178, 0.0238, 0.9618], ["O", 0.4795, 0.4605, 0.4526], ["Ge", 0.9855, 0.2093, 0.5493], ["O", 0.7788, 0.1217, 0.7944], ["O", 0.7473, 0.363, 0.7572], ["O", 0.6302, 0.127, 0.4228], ["O", 0.4002, 0.7679, 0.7538], ["O", 0.418, 0.0137, 0.4427], ["O", 0.6289, 0.6225, 0.4186], ["Al", 0.1666, 0.1257, 0.6554], ["Ge", 0.5021, 0.7325, 0.8966], ["O", 0.8895, 0.857, 0.6861], ["O", 0.622, 0.4275, 0.6838], ["Al", 0.3913, 0.4035, 0.5707], ["O", 0.7565, 0.9576, 0.8636], ["O", 0.0908, 0.2652, 0.6599], ["O", 0.2735, 0.4099, 0.522], ["O", 0.8776, 0.9301, 0.603], ["Ge", 0.8472, 0.2494, 0.7716], ["O", 0.7667, 0.5869, 0.6397], ["O", 0.1295, 0.1361, 0.4245], ["O", 0.2387, 0.5373, 0.8735], ["O", 0.285, 0.3136, 0.4492], ["Ge", 0.4034, 0.3543, 0.4852], ["Al", 0.4788, 0.0204, 0.8574], ["O", 0.0625, 0.9947, 0.653], ["O", 0.5113, 0.6766, 0.9582], ["O", 0.2523, 0.2244, 0.7817], ["Ge", 0.007, 0.8039, 0.7189], ["O", 0.7016, 0.5146, 0.9599], ["O", 0.126, 0.7607, 0.6014], ["O", 0.586, 0.1425, 0.8543], ["O", 0.2552, 0.8135, 0.8668], ["O", 0.3685, 0.4066, 0.6784], ["O", 0.1845, 0.4284, 0.9455], ["O", 0.9804, 0.4333, 0.8853], ["O", 0.4946, 0.43, 0.6142], ["Ge", 0.5012, 0.3132, 0.6856], ["O", 0.6303, 0.5877, 0.5772], ["Ge", 0.1849, 0.9548, 0.8593], ["Al", 0.2731, 0.2236, 0.837], ["Al", 0.0274, 0.7447, 0.5551], ["O", 0.6181, 0.1487, 0.9845], ["O", 0.4699, 0.2128, 0.4947], ["Al", 0.7686, 0.7869, 0.8504], ["O", 0.5543, 0.1901, 0.6555], ["O", 0.7254, 0.3329, 0.6123], ["O", 0.3833, 0.6042, 0.821], ["Al", 0.1869, 0.895, 0.6253], ["Ge", 0.7393, 0.9433, 0.5762], ["O", 0.9683, 0.4909, 0.4548], ["Ge", 0.3865, 0.531, 0.6436], ["O", 0.504, 0.5266, 0.8964], ["Ge", 0.2751, 0.1301, 0.5633], ["O", 0.5092, 0.9223, 0.8166], ["O", 0.3962, 0.9954, 0.7438], ["O", 0.0813, 0.0132, 0.8927], ["O", 0.3787, 0.334, 0.8469], ["Ge", 0.0198, 0.7981, 0.8112], ["O", 0.7571, 0.8018, 0.4518], ["O", 0.9563, 0.982, 0.4536], ["O", 0.8025, 0.108, 0.66], ["O", 0.1405, 0.1823, 0.5393], ["O", 0.9272, 0.7725, 0.852], ["Ge", 0.9001, 0.9839, 0.6524], ["Al", 0.548, 0.506, 0.9466], ["Al", 0.1388, 0.4283, 0.8958], ["O", 0.3147, 0.5394, 0.0047], ["O", 0.109, 0.5975, 0.5488], ["Ge", 0.6924, 0.1853, 0.6274], ["Al", 0.3423, 0.1557, 0.7421], ["Al", 0.5166, 0.7152, 0.5934], ["O", 0.5502, 0.5469, 0.7555], ["O", 0.0057, 0.8676, 0.9635], ["Al", 0.2408, 0.6719, 0.8426], ["O", 0.0398, 0.8717, 0.5262], ["O", 0.3387, 0.0231, 0.5317], ["Al", 0.6159, 0.5389, 0.5236], ["Al", 0.4445, 0.0541, 0.4934], ["O", 0.3841, 0.8686, 0.9868], ["O", 0.1085, 0.4117, 0.7285], ["O", 0.3299, 0.7535, 0.4658], ["O", 0.0994, 0.9401, 0.8134], ["O", 0.9087, 0.4035, 0.6759], ["Ge", 0.176, 0.4011, 0.7812], ["Ge", 0.739, 0.1122, 0.8457], ["O", 0.7472, 0.972, 0.9531], ["O", 0.3131, 0.0671, 0.8515], ["O", 0.1268, 0.6806, 0.8055], ["O", 0.5785, 0.6882, 0.5035], ["O", 0.8063, 0.2864, 0.4512], ["Al", 0.9301, 0.9631, 0.5048], ["O", 0.7735, 0.9057, 0.525], ["O", 0.2898, 0.8685, 0.6628], ["O", 0.9419, 0.1973, 0.7328], ["Al", 0.8886, 0.5676, 0.6768], ["O", 0.4083, 0.757, 0.5588], ["Al", 0.7508, 0.7418, 0.7573], ["Al", 0.6785, 0.484, 0.7323], ["Al", 0.395, 0.4822, 0.8611], ["O", 0.3081, 0.5376, 0.5939], ["Ge", 0.1218, 0.4368, 0.5374], ["Ge", 0.5067, 0.8872, 0.7663], ["Ge", 0.9683, 0.2985, 0.8581], ["Al", 0.0071, 0.3089, 0.7038], ["O", 0.9405, 0.242, 0.5977], ["O", 0.0052, 0.5442, 0.6303], ["O", 0.9859, 0.3566, 0.5197], ["O", 0.4654, 0.2493, 0.7317], ["O", 0.8761, 0.3619, 0.9835], ["O", 0.1429, 0.8701, 0.7308], ["Al", 0.8614, 0.4056, 0.4817], ["O", 0.6639, 0.0798, 0.5868], ["Ge", 0.1503, 0.5869, 0.608]]}, "structure_after_r2scan": {"lattice_angstrom": [[10.88, 0.0, 0.0], [0.0, 10.88, 0.0], [0.0, 0.0, 33.021]], "sites_fractional": [["Si", 0.0247, 0.0261, 0.415], ["Si", 0.2273, 0.2378, 0.4109], ["Si", 0.0252, 0.5342, 0.4153], ["Si", 0.2522, 0.7228, 0.4233], ["Si", 0.5105, 0.0374, 0.4071], ["Si", 0.7358, 0.2235, 0.4129], ["Si", 0.526, 0.5104, 0.4105], ["Si", 0.7208, 0.7326, 0.4102], ["Si", 0.1179, 0.3819, 0.3719], ["Si", 0.3713, 0.1408, 0.3665], ["Si", 0.14, 0.8745, 0.3784], ["Si", 0.3762, 0.6213, 0.3732], ["Si", 0.6349, 0.3708, 0.3703], ["Si", 0.8788, 0.121, 0.3709], ["Si", 0.6161, 0.8788, 0.3703], ["Si", 0.8803, 0.6354, 0.3726], ["Si", 0.998, 0.2523, 0.3302], ["Si", 0.2513, 0.9984, 0.331], ["Si", 0.0084, 0.7587, 0.3322], ["Si", 0.25, 0.4995, 0.3308], ["Si", 0.5043, 0.2575, 0.3281], ["Si", 0.7506, 0.9979, 0.3301], ["Si", 0.4957, 0.7489, 0.3302], ["Si", 0.7575, 0.5032, 0.3309], ["Si", 0.125, 0.125, 0.2883], ["Si", 0.375, 0.375, 0.2883], ["Si", 0.125, 0.625, 0.2883], ["Si", 0.375, 0.875, 0.2883], ["Si", 0.625, 0.125, 0.2883], ["Si", 0.875, 0.375, 0.2883], ["Si", 0.625, 0.625, 0.2883], ["Si", 0.875, 0.875, 0.2883], ["Si", 0.0, 0.0, 0.2471], ["Si", 0.25, 0.25, 0.2471], ["Si", 0.0, 0.5, 0.2471], ["Si", 0.25, 0.75, 0.2471], ["Si", 0.5, 0.0, 0.2471], ["Si", 0.75, 0.25, 0.2471], ["Si", 0.5, 0.5, 0.2471], ["Si", 0.75, 0.75, 0.2471], ["Si", 0.125, 0.375, 0.2059], ["Si", 0.375, 0.125, 0.2059], ["Si", 0.125, 0.875, 0.2059], ["Si", 0.375, 0.625, 0.2059], ["Si", 0.625, 0.375, 0.2059], ["Si", 0.875, 0.125, 0.2059], ["Si", 0.625, 0.875, 0.2059], ["Si", 0.875, 0.625, 0.2059], ["Si", 0.0, 0.25, 0.1647], ["Si", 0.25, 0.0, 0.1647], ["Si", 0.0, 0.75, 0.1647], ["Si", 0.25, 0.5, 0.1647], ["Si", 0.5, 0.25, 0.1647], ["Si", 0.75, 0.0, 0.1647], ["Si", 0.5, 0.75, 0.1647], ["Si", 0.75, 0.5, 0.1647], ["Si", 0.125, 0.125, 0.1236], ["Si", 0.375, 0.375, 0.1236], ["Si", 0.125, 0.625, 0.1236], ["Si", 0.375, 0.875, 0.1236], ["Si", 0.625, 0.125, 0.1236], ["Si", 0.875, 0.375, 0.1236], ["Si", 0.625, 0.625, 0.1236], ["Si", 0.875, 0.875, 0.1236], ["Si", 0.002, 0.996, 0.0815], ["Si", 0.2475, 0.2518, 0.0797], ["Si", 0.9947, 0.5029, 0.0806], ["Si", 0.2553, 0.7421, 0.0841], ["Si", 0.4981, 0.003, 0.0813], ["Si", 0.7552, 0.2429, 0.0847], ["Si", 0.5052, 0.4962, 0.0832], ["Si", 0.7508, 0.7497, 0.0797], ["Si", 0.1054, 0.3655, 0.0388], ["Si", 0.3799, 0.133, 0.0378], ["Si", 0.1396, 0.8718, 0.0443], ["Si", 0.3792, 0.617, 0.0418], ["Si", 0.6406, 0.3751, 0.0457], ["Si", 0.8624, 0.1112, 0.0413], ["Si", 0.6205, 0.8748, 0.0391], ["Si", 0.8782, 0.6324, 0.035], ["Si", 0.9651, 0.2446, 0.9985], ["Si", 0.2832, 0.972, 0.0014], ["Si", 0.0285, 0.7552, 0.9976], ["Si", 0.1756, 0.5014, 0.9883], ["Si", 0.5263, 0.2568, 0.0014], ["Si", 0.7082, 0.0274, 0.9968], ["Si", 0.4788, 0.7571, 0.0007], ["Si", 0.7774, 0.468, 0.9989], ["O", 0.5083, 0.9433, 0.9036], ["O", 0.5227, 0.9034, 0.5024], ["O", 0.1261, 0.2669, 0.8658], ["O", 0.1087, 0.3915, 0.5902], ["O", 0.9067, 0.7835, 0.7656], ["O", 0.7688, 0.598, 0.7233], ["O", 0.2685, 0.5361, 0.7471], ["O", 0.4882, 0.3557, 0.9667], ["O", 0.6995, 0.71, 0.8079], ["O", 0.7417, 0.473, 0.508], ["Al", 0.1558, 0.5425, 0.7091], ["Al", 0.0614, 0.0079, 0.9468], ["O", 0.8356, 0.191, 0.873], ["O", 0.6647, 0.7542, 0.8968], ["Ge", 0.402, 0.5992, 0.7691], ["O", 0.6291, 0.8417, 0.7416], ["O", 0.3432, 0.2397, 0.5836], ["O", 0.8702, 0.6828, 0.566], ["Al", 0.6364, 0.4548, 0.6286], ["Al", 0.7495, 0.6597, 0.5953], ["Al", 0.9849, 0.3567, 0.6264], ["O", 0.0017, 0.1538, 0.9618], ["O", 0.0125, 0.6322, 0.7047], ["O", 0.8806, 0.0912, 0.5277], ["O", 0.6473, 0.7976, 0.5961], ["O", 0.1051, 0.6336, 0.9801], ["O", 0.2337, 0.0887, 0.7011], ["O", 0.4784, 0.4263, 0.5293], ["Al", 0.2632, 0.9204, 0.7101], ["O", 0.9491, 0.3054, 0.8061], ["O", 0.4702, 0.6468, 0.6427], ["Al", 0.656, 0.8135, 0.4943], ["Al", 0.4219, 0.7681, 0.5084], ["O", 0.2143, 0.0401, 0.6091], ["O", 0.2156, 0.5732, 0.6605], ["Al", 0.6632, 0.9153, 0.9115], ["O", 0.1367, 0.6267, 0.4297], ["O", 0.2144, 0.0179, 0.9618], ["O", 0.4831, 0.453, 0.4539], ["Ge", 0.9717, 0.1977, 0.5494], ["O", 0.7706, 0.1087, 0.7944], ["O", 0.7384, 0.3507, 0.7574], ["O", 0.6261, 0.1235, 0.4236], ["O", 0.3893, 0.7532, 0.7557], ["O", 0.4158, 0.0065, 0.4429], ["O", 0.6268, 0.6182, 0.4202], ["Al", 0.1543, 0.1132, 0.6553], ["Ge", 0.4892, 0.7201, 0.9001], ["O", 0.8778, 0.845, 0.6871], ["O", 0.6083, 0.415, 0.6847], ["Al", 0.3774, 0.3913, 0.5705], ["O", 0.7433, 0.9475, 0.8639], ["O", 0.0785, 0.2527, 0.6599], ["O", 0.2628, 0.3972, 0.5233], ["O", 0.8649, 0.9161, 0.6042], ["Ge", 0.8386, 0.2376, 0.7723], ["O", 0.7529, 0.5737, 0.6405], ["O", 0.128, 0.1329, 0.4258], ["O", 0.2259, 0.5265, 0.8747], ["O", 0.2817, 0.3122, 0.4493], ["Ge", 0.4009, 0.3458, 0.485], ["Al", 0.4679, 0.0121, 0.858], ["O", 0.0498, 0.9831, 0.6533], ["O", 0.5075, 0.6702, 0.9596], ["O", 0.2407, 0.213, 0.783], ["Ge", 0.9941, 0.7898, 0.7198], ["O", 0.6974, 0.5078, 0.9603], ["O", 0.1131, 0.7469, 0.602], ["O", 0.5742, 0.1348, 0.8523], ["O", 0.2391, 0.8014, 0.867], ["O", 0.3564, 0.3944, 0.6787], ["O", 0.1775, 0.423, 0.9471], ["O", 0.9691, 0.4212, 0.8872], ["O", 0.4815, 0.4176, 0.6145], ["Ge", 0.4881, 0.3, 0.6861], ["O", 0.6177, 0.5752, 0.5779], ["Ge", 0.1713, 0.9439, 0.8601], ["Al", 0.2611, 0.2128, 0.8385], ["Al", 0.0149, 0.7308, 0.5552], ["O", 0.618, 0.1445, 0.9861], ["O", 0.4613, 0.2028, 0.4962], ["Al", 0.7521, 0.7769, 0.8513], ["O", 0.5427, 0.1767, 0.6566], ["O", 0.7124, 0.3202, 0.6134], ["O", 0.3697, 0.5905, 0.822], ["Al", 0.1741, 0.882, 0.6251], ["Ge", 0.7276, 0.9305, 0.5768], ["O", 0.9625, 0.4861, 0.4561], ["Ge", 0.3734, 0.5184, 0.6436], ["O", 0.4929, 0.5207, 0.8981], ["Ge", 0.263, 0.1192, 0.5635], ["O", 0.4956, 0.9133, 0.817], ["O", 0.3818, 0.9813, 0.7441], ["O", 0.071, 0.0058, 0.8938], ["O", 0.3657, 0.3238, 0.8493], ["Ge", 0.005, 0.7855, 0.8125], ["O", 0.7511, 0.7971, 0.4532], ["O", 0.954, 0.9795, 0.4544], ["O", 0.7904, 0.0957, 0.6612], ["O", 0.127, 0.171, 0.5404], ["O", 0.9107, 0.7596, 0.8527], ["Ge", 0.8876, 0.9713, 0.6532], ["Al", 0.5433, 0.4975, 0.9482], ["Al", 0.1272, 0.4175, 0.898], ["O", 0.3134, 0.5367, 0.005], ["O", 0.0961, 0.5846, 0.5489], ["Ge", 0.6806, 0.1721, 0.6283], ["Al", 0.3282, 0.1419, 0.7429], ["Al", 0.5046, 0.7032, 0.5938], ["O", 0.5369, 0.5291, 0.7575], ["O", 0.0011, 0.8636, 0.9651], ["Al", 0.2266, 0.6593, 0.8433], ["O", 0.026, 0.858, 0.5265], ["O", 0.327, 0.0139, 0.5315], ["Al", 0.6054, 0.5288, 0.5235], ["Al", 0.4358, 0.0442, 0.4938], ["O", 0.3813, 0.8639, 0.9873], ["O", 0.096, 0.3992, 0.7288], ["O", 0.3221, 0.7471, 0.4663], ["O", 0.0828, 0.9283, 0.8146], ["O", 0.8958, 0.39, 0.6765], ["Ge", 0.1629, 0.3877, 0.7815], ["Ge", 0.7274, 0.1011, 0.8455], ["O", 0.7401, 0.965, 0.9537], ["O", 0.3003, 0.0557, 0.8519], ["O", 0.1113, 0.6673, 0.8065], ["O", 0.568, 0.6788, 0.5046], ["O", 0.7994, 0.2803, 0.4523], ["Al", 0.9191, 0.9509, 0.5045], ["O", 0.7626, 0.8929, 0.5261], ["O", 0.2757, 0.8574, 0.663], ["O", 0.9342, 0.185, 0.734], ["Al", 0.8757, 0.554, 0.6771], ["O", 0.3963, 0.7467, 0.5596], ["Al", 0.7371, 0.7295, 0.7581], ["Al", 0.6657, 0.4707, 0.7331], ["Al", 0.3828, 0.4723, 0.8632], ["O", 0.2953, 0.5254, 0.5944], ["Ge", 0.111, 0.4243, 0.5375], ["Ge", 0.4935, 0.8749, 0.767], ["Ge", 0.9568, 0.2878, 0.8593], ["Al", 0.9952, 0.2958, 0.7039], ["O", 0.9267, 0.2312, 0.5978], ["O", 0.9914, 0.5317, 0.6313], ["O", 0.9741, 0.3456, 0.5203], ["O", 0.4506, 0.2358, 0.732], ["O", 0.8757, 0.3602, 0.985], ["O", 0.1307, 0.8547, 0.7316], ["Al", 0.8536, 0.4004, 0.482], ["O", 0.6517, 0.0663, 0.5881], ["Ge", 0.1363, 0.5726, 0.6081]]}, "definitions": "The barrier for holes is the channel's valence edge less the insulator's, and that for electrons is the insulator's conduction edge less the channel's. By our own rule, the glass's valence edge passes over one filled level for every 20 anions, which in oxides usually puts it 0.2 to 0.7 eV under the highest, and with nitrogen can put it further. Its conduction edge passes over up to as many empty levels that are spread over fewer than ten atoms.", "run_times": ["r²SCAN and HSE06 on the channel's crystal in our DFT code (8 atoms): 26 s on 16 vCPUs (Intel Xeon).", "melt, quench and vibrations of the glass with PET-MAD, 6 runs (116 atoms): 2,377 to 3,209 s each on 4 vCPUs (AMD EPYC).", "r²SCAN relaxation of the glass in our DFT code, 6 runs (116 atoms): 170 to 387 s each on 16 vCPUs (AMD EPYC, Intel Xeon).", "levels of the glass in our DFT code, once with HSE06 and twice with dielectric-dependent PBE0, 6 runs (116 atoms): 204 to 743 s each on 16 vCPUs (AMD EPYC, Intel Xeon).", "melt and quench of the insulator on the channel with PET-MAD, 10 runs (239 atoms): 960 to 1,611 s each on 16 vCPUs (AMD EPYC, Intel Xeon).", "r²SCAN relaxation of the stack in our DFT code, 10 runs (239 atoms): 114 to 438 s each on 16 vCPUs (AMD EPYC, Intel Xeon)."]}